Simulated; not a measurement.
{"formula": "Zr2NiSi3", "space_group": "Fmmm", "property": "orbital make-up of the electronic states", "method": {"name": "r²SCAN, with Löwdin's projections of the states", "program": "our DFT code", "known_error": "In our tests on 61 crystals, our DFT code and VASP agreed within 0.05 eV on a centre and 1 point on a share nine times in ten, but another choice of orbitals often changes a share by 10 to 60% of itself, and typically moves a centre by 0.1 eV, or by 0.3 for an early metal's d and 0.7 for a metal's p."}, "notes": ["Our DFT code projects the states on free atoms' orbitals, made orthogonal by Löwdin's method, and our own script averages over energy, so counts and shares are approximate.", "A shell's centre is the mean energy of the middle 80% of its filled states, over all its element's atoms, and its marks are the means around their 10% and 90% points. Its count includes its share of the bonds, so a formally empty shell has one too.", "Energies are from the Fermi level, and states are counted down to −12 eV, or −17 for Zr 4d and Si 3p. A shell may have gaps between its marks, so its centre is a mean and needn't be a level. Weight in a distant band can pull a mark far out, and the centre too.", "Densities of states are of both spins, and are converged to about 5%, except beside narrow peaks and in dips. Those at the Fermi level are averaged over about 0.1 eV, so beside a steep edge they take in its tail.", "The rest of the states lies in shells that aren't named, such as most elements' outer s, or in no orbital, as between the atoms. Most metals' empty p shells aren't projected on, so their neighbours' counts and shares take in part of that weight."], "values": {"filled_shells": {"Zr 4d": {"electrons_per_atom": 3.2, "centre_eV": -2.75, "lower_mark_eV": -7.2, "upper_mark_eV": -0.6}, "Ni 3d": {"electrons_per_atom": 8.9, "centre_eV": -2.69, "lower_mark_eV": -4.3, "upper_mark_eV": -1.4}, "Si 3p": {"electrons_per_atom": 3.0, "centre_eV": -4.42, "lower_mark_eV": -8.4, "upper_mark_eV": -1.8}}, "states_at_the_fermi_level_per_eV_per_atom": 0.17, "mean_states_per_eV_per_atom_in_ranges_from_the_fermi_level": {"−1.5 to 0 eV": 0.4, "−0.3 to 0 eV": 0.31, "0 to 0.3 eV": 0.19, "0 to 1.5 eV": 0.4}, "shares_at_the_fermi_level_percent": {"Zr 4d": 61, "Ni 3d": 17, "Si 3p": 14, "the rest": 8}, "states_at_the_fermi_level_per_eV_per_atom_of_its_element": {"Zr 4d": 0.31, "Ni 3d": 0.17, "Si 3p": 0.046}}, "structure": {"cell": {"a": 7.399, "b": 7.7, "c": 13.339}, "sites": [["Zr", "8f", 0.25, 0.25, 0.25], ["Zr", "8g", 0.2396, 0, 0], ["Ni", "8i", 0, 0, 0.334], ["Si", "8i", 0, 0, 0.173], ["Si", "16m", 0, 0.241, 0.4137]], "relaxed_in": "r²SCAN", "starting_structure": "a calculated one from the Alexandria database"}, "ground_state": {"method": "r²SCAN", "program": "our DFT code", "energy_above_hull_meV_per_atom": 44, "magnetic_order": "none"}, "notes_on_the_results": {"notes": ["Within 1.5 eV of the Fermi level the density of states, per eV and atom and averaged over about 0.1 eV, is highest (0.65) at the upper end of that range. Within 1.5 eV of the Fermi level it is lowest (0.15) at +0.05 eV."]}, "run_times": {"this_property": ["Our DFT code, r²SCAN single point with density of states (12 atoms, 7×7×7 k-mesh, 13×13×13 k-mesh for the density of states): 27 s on 16 vCPUs (AMD EPYC)."]}}